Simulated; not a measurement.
{"material": "amorphous Si₀.₆Zn₀.₄O₁.₆ on GaN", "family": "amorphous insulators on GaN and silicon carbide", "design": {"channel": "GaN", "host": "Si", "guest": "Zn", "share": 0.4, "nitrogen": 0}, "what": "one periodic stack of amorphous Si₀.₆Zn₀.₄O₁.₆ and GaN(0001), with two interfaces", "formula": "Ga120Zn20H18N120O89Si30", "method": "Quenched from the melt with the learned potential PET-MAD, and partly relaxed in r²SCAN with the channel's inner planes held. The barriers use this stack's line-up, HSE06 edges for the channel, and dielectric-dependent PBE0 edges for the vibrating glass. The channel is two mirrored halves, whose backs are capped with hydrogen and face each other across a gap.", "check_against_measurements": {"summary": "Barriers for holes were compared with 18 photoemission values from three groups, mostly of simple oxides on GaN. A change of insulator within one group's values was 0.63 eV off, against 1.03 eV for predicting no change, but among the metal oxides alone it was hardly better than predicting no change. Barriers for electrons failed the same check (1.6 eV off, no better than no change), and oxynitrides, the interface's own dipole and the other properties are unchecked.", "properties": {"barrier for holes": {"bar": "missed, with an error in a change of 0.63 eV, where 0.5 was allowed and predicting no change gives 1.03", "least_change_taken_as_resolved": "0.65 eV"}}, "failed": {"barrier for electrons": "an error in a change of 1.63 eV, against a bar of 0.50 and 1.60 for predicting no change"}}, "known_limit": "Against 12 measured cases on GaN and SiC, ten of this method's conduction edges were within about 0.8 eV, as often high as low. MgO's was about 3 eV too low, and that of an oxide of Al and Ti 1.5 eV too high. So a change in the barrier for electrons between insulators was no better than predicting none.", "caveats": ["By our own rule, a cell is partly crystallised if its cations' strongest Bragg peak is over half a perfect crystal's. Glassy ones have 0.15 to 0.4 of it, and some lie between.", "The hybrid's gaps of these glasses can miss those of real films by about 2 eV either way. Silica's is 9.9 eV against a measured 8.9 (Afanas'ev and Stesmans, 2000), and MgO's barriers on GaN are 2.3 eV for holes and 0.1 for electrons, against a measured 1.2 and 2.8 (Supardan and colleagues, 2019)."], "against_photoemission": "This very pair wasn't compared. In the check's SiO₂ on GaN, the barrier for holes is within 0.1 eV of the median of 2 series of measurements (whose values span 1.2 eV). This design may miss by another amount.", "quench_ps": 13.8, "partly_crystallised": false, "strongest_bragg_peak_of_the_cations": 0.206, "barriers_ev": {"electrons": 2.142, "holes": 1.722}, "r2scan_gap_at_one_k_point_ev": 2.049, "largest_force_left_ev_angstrom": 0.089, "structure_from_learned_potential": {"lattice_angstrom": [[9.567, 5.524, 0.0], [-9.567, 5.524, 0.0], [0.0, 0.0, 48.596]], "sites_fractional": [["Ga", 0.9951, 0.4971, 0.5784], ["Ga", 0.1629, 0.8342, 0.5782], ["Ga", 0.992, 0.0005, 0.5811], ["Ga", 0.1513, 0.321, 0.5794], ["Ga", 0.3315, 0.6674, 0.5761], ["Ga", 0.337, 0.164, 0.578], ["Ga", 0.4974, 0.4963, 0.574], ["Ga", 0.6633, 0.8342, 0.5775], ["Ga", 0.4973, 0.9975, 0.5766], ["Ga", 0.6677, 0.3391, 0.5789], ["Ga", 0.8444, 0.669, 0.5758], ["Ga", 0.8469, 0.1643, 0.5767], ["N", 0.1623, 0.665, 0.5657], ["N", 0.3349, 0.9981, 0.5633], ["N", 0.1686, 0.164, 0.5665], ["N", 0.3249, 0.4947, 0.5641], ["N", 0.4977, 0.8327, 0.5636], ["N", 0.5015, 0.3305, 0.5638], ["N", 0.67, 0.6679, 0.5657], ["N", 0.8274, 0.9913, 0.5628], ["N", 0.6714, 0.1676, 0.568], ["N", 0.8324, 0.4966, 0.5634], ["N", 0.0038, 0.8422, 0.5635], ["N", 0.0007, 0.3374, 0.5629], ["Ga", 0.1653, 0.6664, 0.5246], ["Ga", 0.333, 0.9995, 0.5238], ["Ga", 0.1664, 0.1659, 0.5253], ["Ga", 0.3306, 0.4984, 0.5241], ["Ga", 0.5001, 0.8334, 0.5235], ["Ga", 0.5001, 0.3319, 0.5238], ["Ga", 0.6682, 0.6681, 0.5243], ["Ga", 0.8336, 0.9986, 0.5237], ["Ga", 0.668, 0.1673, 0.525], ["Ga", 0.8335, 0.4992, 0.5237], ["Ga", 0.0014, 0.8361, 0.5241], ["Ga", 0.0011, 0.3345, 0.5236], ["N", 0.0, 0.5, 0.5107], ["N", 0.1667, 0.8333, 0.5107], ["N", 0.0, 0.0, 0.5107], ["N", 0.1667, 0.3333, 0.5107], ["N", 0.3333, 0.6667, 0.5107], ["N", 0.3333, 0.1667, 0.5107], ["N", 0.5, 0.5, 0.5107], ["N", 0.6667, 0.8333, 0.5107], ["N", 0.5, 0.0, 0.5107], ["N", 0.6667, 0.3333, 0.5107], ["N", 0.8333, 0.6667, 0.5107], ["N", 0.8333, 0.1667, 0.5107], ["Ga", 0.0, 0.5, 0.4705], ["Ga", 0.1667, 0.8333, 0.4705], ["Ga", 0.0, 0.0, 0.4705], ["Ga", 0.1667, 0.3333, 0.4705], ["Ga", 0.3333, 0.6667, 0.4705], ["Ga", 0.3333, 0.1667, 0.4705], ["Ga", 0.5, 0.5, 0.4705], ["Ga", 0.6667, 0.8333, 0.4705], ["Ga", 0.5, 0.0, 0.4705], ["Ga", 0.6667, 0.3333, 0.4705], ["Ga", 0.8333, 0.6667, 0.4705], ["Ga", 0.8333, 0.1667, 0.4705], ["N", 0.1667, 0.6667, 0.4573], ["N", 0.3333, 1.0, 0.4573], ["N", 0.1667, 0.1667, 0.4573], ["N", 0.3333, 0.5, 0.4573], ["N", 0.5, 0.8333, 0.4573], ["N", 0.5, 0.3333, 0.4573], ["N", 0.6667, 0.6667, 0.4573], ["N", 0.8333, 1.0, 0.4573], ["N", 0.6667, 0.1667, 0.4573], ["N", 0.8333, 0.5, 0.4573], ["N", 0.0, 0.8333, 0.4573], ["N", 1.0, 0.3333, 0.4573], ["Ga", 0.1667, 0.6667, 0.417], ["Ga", 0.3333, 1.0, 0.417], ["Ga", 0.1667, 0.1667, 0.417], ["Ga", 0.3333, 0.5, 0.417], ["Ga", 0.5, 0.8333, 0.417], ["Ga", 0.5, 0.3333, 0.417], ["Ga", 0.6667, 0.6667, 0.417], ["Ga", 0.8333, 1.0, 0.417], ["Ga", 0.6667, 0.1667, 0.417], ["Ga", 0.8333, 0.5, 0.417], ["Ga", 0.0, 0.8333, 0.417], ["Ga", 1.0, 0.3333, 0.417], ["N", 0.0, 0.5, 0.4039], ["N", 0.1667, 0.8333, 0.4039], ["N", 0.0, 0.0, 0.4039], ["N", 0.1667, 0.3333, 0.4039], ["N", 0.3333, 0.6667, 0.4039], ["N", 0.3333, 0.1667, 0.4039], ["N", 0.5, 0.5, 0.4039], ["N", 0.6667, 0.8333, 0.4039], ["N", 0.5, 0.0, 0.4039], ["N", 0.6667, 0.3333, 0.4039], ["N", 0.8333, 0.6667, 0.4039], ["N", 0.8333, 0.1667, 0.4039], ["Ga", 0.0, 0.5, 0.3636], ["Ga", 0.1667, 0.8333, 0.3636], ["Ga", 0.0, 0.0, 0.3636], ["Ga", 0.1667, 0.3333, 0.3636], ["Ga", 0.3333, 0.6667, 0.3636], ["Ga", 0.3333, 0.1667, 0.3636], ["Ga", 0.5, 0.5, 0.3636], ["Ga", 0.6667, 0.8333, 0.3636], ["Ga", 0.5, 0.0, 0.3636], ["Ga", 0.6667, 0.3333, 0.3636], ["Ga", 0.8333, 0.6667, 0.3636], ["Ga", 0.8333, 0.1667, 0.3636], ["N", 0.1667, 0.6667, 0.3504], ["N", 0.3333, 1.0, 0.3504], ["N", 0.1667, 0.1667, 0.3504], ["N", 0.3333, 0.5, 0.3504], ["N", 0.5, 0.8333, 0.3504], ["N", 0.5, 0.3333, 0.3504], ["N", 0.6667, 0.6667, 0.3504], ["N", 0.8333, 1.0, 0.3504], ["N", 0.6667, 0.1667, 0.3504], ["N", 0.8333, 0.5, 0.3504], ["N", 0.0, 0.8333, 0.3504], ["N", 1.0, 0.3333, 0.3504], ["H", 0.3333, 1.0, 0.3294], ["H", 0.1667, 0.1667, 0.3294], ["H", 0.3333, 0.5, 0.3294], ["H", 0.5, 0.8333, 0.3294], ["H", 0.6667, 0.6667, 0.3294], ["H", 0.6667, 0.1667, 0.3294], ["H", 0.8333, 0.5, 0.3294], ["H", 0.0, 0.8333, 0.3294], ["H", 1.0, 0.3333, 0.3294], ["Ga", 0.0036, 0.5016, 0.9988], ["Ga", 0.1726, 0.8344, 0.9997], ["Ga", 0.0007, 0.9985, 0.9994], ["Ga", 0.1606, 0.3262, 0.9995], ["Ga", 0.3373, 0.6643, 0.0008], ["Ga", 0.3338, 0.1638, 0.0021], ["Ga", 0.4944, 0.4939, 0.0051], ["Ga", 0.6714, 0.8375, 0.0001], ["Ga", 0.4994, 0.0012, 0.9972], ["Ga", 0.6681, 0.3369, 0.0033], ["Ga", 0.8318, 0.6659, 0.9995], ["Ga", 0.8356, 0.1668, 0.0], ["N", 0.1714, 0.6669, 0.0127], ["N", 0.337, 0.9997, 0.0137], ["N", 0.1671, 0.1637, 0.0135], ["N", 0.3264, 0.4944, 0.014], ["N", 0.5029, 0.8352, 0.0121], ["N", 0.4969, 0.3302, 0.0162], ["N", 0.6635, 0.6653, 0.0129], ["N", 0.8354, 0.0002, 0.0139], ["N", 0.6674, 0.1664, 0.0122], ["N", 0.8394, 0.5048, 0.0133], ["N", 0.0021, 0.832, 0.0122], ["N", 0.9985, 0.3343, 0.0132], ["Ga", 0.167, 0.6667, 0.053], ["Ga", 0.3343, 0.9997, 0.0535], ["Ga", 0.1666, 0.1663, 0.0534], ["Ga", 0.3309, 0.4989, 0.0541], ["Ga", 0.5007, 0.8343, 0.0528], ["Ga", 0.4992, 0.3321, 0.0552], ["Ga", 0.6674, 0.6676, 0.0536], ["Ga", 0.8341, 0.0004, 0.0536], ["Ga", 0.6666, 0.1655, 0.053], ["Ga", 0.8354, 0.5016, 0.0534], ["Ga", 0.0009, 0.8338, 0.0528], ["Ga", 0.9997, 0.3337, 0.0532], ["N", 0.0, 0.5, 0.0666], ["N", 0.1667, 0.8333, 0.0666], ["N", 0.0, 0.0, 0.0666], ["N", 0.1667, 0.3333, 0.0666], ["N", 0.3333, 0.6667, 0.0666], ["N", 0.3333, 0.1667, 0.0666], ["N", 0.5, 0.5, 0.0666], ["N", 0.6667, 0.8333, 0.0666], ["N", 0.5, 0.0, 0.0666], ["N", 0.6667, 0.3333, 0.0666], ["N", 0.8333, 0.6667, 0.0666], ["N", 0.8333, 0.1667, 0.0666], ["Ga", 0.0, 0.5, 0.1069], ["Ga", 0.1667, 0.8333, 0.1069], ["Ga", 0.0, 0.0, 0.1069], ["Ga", 0.1667, 0.3333, 0.1069], ["Ga", 0.3333, 0.6667, 0.1069], ["Ga", 0.3333, 0.1667, 0.1069], ["Ga", 0.5, 0.5, 0.1069], ["Ga", 0.6667, 0.8333, 0.1069], ["Ga", 0.5, 0.0, 0.1069], ["Ga", 0.6667, 0.3333, 0.1069], ["Ga", 0.8333, 0.6667, 0.1069], ["Ga", 0.8333, 0.1667, 0.1069], ["N", 0.1667, 0.6667, 0.1201], ["N", 0.3333, 1.0, 0.1201], ["N", 0.1667, 0.1667, 0.1201], ["N", 0.3333, 0.5, 0.1201], ["N", 0.5, 0.8333, 0.1201], ["N", 0.5, 0.3333, 0.1201], ["N", 0.6667, 0.6667, 0.1201], ["N", 0.8333, 1.0, 0.1201], ["N", 0.6667, 0.1667, 0.1201], ["N", 0.8333, 0.5, 0.1201], ["N", 0.0, 0.8333, 0.1201], ["N", 1.0, 0.3333, 0.1201], ["Ga", 0.1667, 0.6667, 0.1603], ["Ga", 0.3333, 1.0, 0.1603], ["Ga", 0.1667, 0.1667, 0.1603], ["Ga", 0.3333, 0.5, 0.1603], ["Ga", 0.5, 0.8333, 0.1603], ["Ga", 0.5, 0.3333, 0.1603], ["Ga", 0.6667, 0.6667, 0.1603], ["Ga", 0.8333, 1.0, 0.1603], ["Ga", 0.6667, 0.1667, 0.1603], ["Ga", 0.8333, 0.5, 0.1603], ["Ga", 0.0, 0.8333, 0.1603], ["Ga", 1.0, 0.3333, 0.1603], ["N", 0.0, 0.5, 0.1735], ["N", 0.1667, 0.8333, 0.1735], ["N", 0.0, 0.0, 0.1735], ["N", 0.1667, 0.3333, 0.1735], ["N", 0.3333, 0.6667, 0.1735], ["N", 0.3333, 0.1667, 0.1735], ["N", 0.5, 0.5, 0.1735], ["N", 0.6667, 0.8333, 0.1735], ["N", 0.5, 0.0, 0.1735], ["N", 0.6667, 0.3333, 0.1735], ["N", 0.8333, 0.6667, 0.1735], ["N", 0.8333, 0.1667, 0.1735], ["Ga", 0.0, 0.5, 0.2138], ["Ga", 0.1667, 0.8333, 0.2138], ["Ga", 0.0, 0.0, 0.2138], ["Ga", 0.1667, 0.3333, 0.2138], ["Ga", 0.3333, 0.6667, 0.2138], ["Ga", 0.3333, 0.1667, 0.2138], ["Ga", 0.5, 0.5, 0.2138], ["Ga", 0.6667, 0.8333, 0.2138], ["Ga", 0.5, 0.0, 0.2138], ["Ga", 0.6667, 0.3333, 0.2138], ["Ga", 0.8333, 0.6667, 0.2138], ["Ga", 0.8333, 0.1667, 0.2138], ["N", 0.1667, 0.6667, 0.2269], ["N", 0.3333, 1.0, 0.2269], ["N", 0.1667, 0.1667, 0.2269], ["N", 0.3333, 0.5, 0.2269], ["N", 0.5, 0.8333, 0.2269], ["N", 0.5, 0.3333, 0.2269], ["N", 0.6667, 0.6667, 0.2269], ["N", 0.8333, 1.0, 0.2269], ["N", 0.6667, 0.1667, 0.2269], ["N", 0.8333, 0.5, 0.2269], ["N", 0.0, 0.8333, 0.2269], ["N", 1.0, 0.3333, 0.2269], ["H", 0.3333, 1.0, 0.2479], ["H", 0.1667, 0.1667, 0.2479], ["H", 0.3333, 0.5, 0.2479], ["H", 0.5, 0.8333, 0.2479], ["H", 0.6667, 0.6667, 0.2479], ["H", 0.6667, 0.1667, 0.2479], ["H", 0.8333, 0.5, 0.2479], ["H", 0.0, 0.8333, 0.2479], ["H", 1.0, 0.3333, 0.2479], ["O", 0.3992, 0.6346, 0.8167], ["Si", 0.6901, 0.9157, 0.6892], ["O", 0.5172, 0.5323, 0.7], ["Si", 0.3047, 0.8337, 0.7219], ["O", 0.3719, 0.6737, 0.6141], ["Si", 0.1194, 0.6583, 0.8103], ["O", 0.3182, 0.9975, 0.6617], ["Zn", 0.8011, 0.3076, 0.6403], ["O", 0.3113, 0.698, 0.904], ["O", 0.6427, 0.9954, 0.9031], ["O", 0.2366, 0.4665, 0.8707], ["Si", 0.0392, 0.8493, 0.7849], ["Zn", 0.3539, 0.1678, 0.7853], ["O", 0.3033, 0.3126, 0.6806], ["Si", 0.3704, 0.5335, 0.6234], ["Zn", 0.1651, 0.0652, 0.8852], ["Si", 0.7568, 0.692, 0.8849], ["O", 0.283, 0.7899, 0.8131], ["O", 0.5342, 0.359, 0.9226], ["Si", 0.4108, 0.4344, 0.76], ["O", 0.1965, 0.9863, 0.7821], ["O", 0.5737, 0.6401, 0.9335], ["Zn", 0.7757, 0.4361, 0.7091], ["O", 0.1092, 0.1026, 0.7032], ["Si", 0.4477, 0.4483, 0.6732], ["Zn", 0.1639, 0.9712, 0.6844], ["O", 0.5468, 0.4053, 0.6576], ["Si", 0.2638, 0.4967, 0.8037], ["Si", 0.6068, 0.0619, 0.7906], ["O", 0.309, 0.4721, 0.9211], ["O", 0.4273, 0.8165, 0.8557], ["O", 0.553, 0.9057, 0.8045], ["Si", 0.6365, 0.6362, 0.7209], ["O", 0.7099, 0.3584, 0.8384], ["O", 0.1712, 0.8551, 0.7143], ["Zn", 0.3502, 0.704, 0.6658], ["O", 0.0636, 0.6933, 0.9207], ["O", 0.1479, 0.5664, 0.657], ["O", 0.066, 0.4631, 0.9104], ["O", 0.8237, 0.7018, 0.9625], ["Si", 0.733, 0.7493, 0.9438], ["O", 0.4169, 0.0125, 0.8987], ["Si", 0.2166, 0.2672, 0.7097], ["O", 0.1631, 0.9091, 0.8616], ["O", 0.6635, 0.8894, 0.6144], ["O", 0.9825, 0.5594, 0.7107], ["O", 0.2009, 0.8664, 0.6147], ["Zn", 0.9759, 0.7277, 0.73], ["Si", 0.4269, 0.7902, 0.823], ["Si", 0.6981, 0.4819, 0.6429], ["O", 0.8781, 0.2605, 0.8565], ["O", 0.7224, 0.1139, 0.6395], ["Zn", 0.5568, 0.3662, 0.8455], ["O", 0.9358, 0.9084, 0.6183], ["Si", 0.3283, 0.9998, 0.6293], ["O", 0.4712, 0.4849, 0.6111], ["Zn", 0.5504, 0.8128, 0.8833], ["O", 0.3785, 0.1856, 0.9641], ["Si", 0.9904, 0.5315, 0.9298], ["O", 0.3984, 0.346, 0.8592], ["O", 0.9906, 0.8546, 0.8167], ["O", 0.9426, 0.8241, 0.7592], ["Zn", 0.3485, 0.0268, 0.9378], ["O", 0.6906, 0.3843, 0.6167], ["O", 0.9958, 0.0127, 0.9617], ["O", 0.1289, 0.5204, 0.8048], ["O", 0.5028, 0.0007, 0.9592], ["Zn", 0.0403, 0.8484, 0.9357], ["O", 0.6634, 0.2538, 0.7216], ["O", 0.2289, 0.3622, 0.8224], ["O", 0.6593, 0.2502, 0.8983], ["O", 0.7087, 0.0484, 0.707], ["Si", 0.5785, 0.0877, 0.8888], ["O", 0.0299, 0.5235, 0.9616], ["O", 0.8368, 0.9806, 0.6725], ["O", 0.6313, 0.7086, 0.8742], ["Si", 0.0789, 0.4234, 0.6384], ["O", 0.202, 0.4078, 0.6205], ["Zn", 0.2902, 0.8506, 0.8761], ["O", 0.6481, 0.3891, 0.9691], ["Zn", 0.8766, 0.0422, 0.634], ["O", 0.2044, 0.855, 0.9625], ["Si", 0.2285, 0.5262, 0.9004], ["O", 0.8055, 0.4591, 0.6637], ["Si", 0.6157, 0.0944, 0.7268], ["Si", 0.7401, 0.2298, 0.8403], ["Si", 0.9936, 0.1523, 0.9491], ["Si", 0.6849, 0.3996, 0.9082], ["O", 0.0071, 0.7921, 0.6609], ["Si", 0.5976, 0.9593, 0.6342], ["Zn", 0.2552, 0.7429, 0.9401], ["O", 0.2931, 0.7747, 0.7523], ["O", 0.2976, 0.706, 0.7027], ["Zn", 0.6694, 0.013, 0.9431], ["O", 0.8473, 0.1486, 0.9619], ["O", 0.4523, 0.9833, 0.7188], ["O", 0.4688, 0.971, 0.6192], ["O", 0.4499, 0.3566, 0.7832], ["O", 0.5497, 0.579, 0.7497], ["O", 0.2972, 0.4747, 0.7724], ["O", 0.3649, 0.1451, 0.6145], ["Si", 0.253, 0.3419, 0.8547], ["O", 0.4064, 0.5543, 0.6564], ["O", 0.602, 0.0971, 0.856], ["Zn", 0.3202, 0.9064, 0.7779], ["O", 0.7696, 0.6134, 0.7182], ["O", 0.9744, 0.16, 0.6032], ["O", 0.6468, 0.0639, 0.7585], ["O", 0.9755, 0.142, 0.9168], ["O", 0.892, 0.758, 0.8654], ["O", 0.0436, 0.6631, 0.8387], ["O", 0.7079, 0.524, 0.8873], ["Zn", 0.0105, 0.6261, 0.672], ["Si", 0.0214, 0.7977, 0.8453], ["O", 0.8194, 0.782, 0.9147], ["O", 0.1238, 0.2896, 0.963], ["Zn", 0.9602, 0.2079, 0.8827], ["O", 0.3241, 0.3185, 0.7354], ["O", 0.471, 0.0822, 0.7918], ["O", 0.0561, 0.7062, 0.7856], ["O", 0.3626, 0.6471, 0.9624], ["O", 0.9348, 0.6719, 0.6086], ["O", 0.4392, 0.445, 0.9658], ["O", 0.1131, 0.3351, 0.7115], ["O", 0.7502, 0.6485, 0.6407], ["O", 0.6636, 0.7898, 0.7099], ["O", 0.5588, 0.8715, 0.6647], ["Zn", 0.9709, 0.1667, 0.688], ["Si", 0.9175, 0.765, 0.6326], ["Zn", 0.1319, 0.5177, 0.7111], ["O", 0.975, 0.4309, 0.6154], ["Si", 0.5011, 0.3386, 0.9548], ["O", 0.1849, 0.0123, 0.9197], ["O", 0.7364, 0.1725, 0.8089], ["O", 0.9831, 0.29, 0.6574], ["Si", 0.4159, 0.5553, 0.9452], ["O", 0.8242, 0.4554, 0.9262], ["O", 0.7006, 0.8577, 0.9611], ["O", 0.128, 0.1941, 0.8669]]}, "structure_after_r2scan": {"lattice_angstrom": [[9.567, 5.524, 0.0], [-9.567, 5.524, 0.0], [0.0, 0.0, 48.596]], "sites_fractional": [["Ga", 0.9949, 0.497, 0.5785], ["Ga", 0.1627, 0.8338, 0.578], ["Ga", 0.9918, 0.0, 0.5808], ["Ga", 0.1509, 0.3202, 0.5794], ["Ga", 0.3313, 0.667, 0.5763], ["Ga", 0.3369, 0.1635, 0.5779], ["Ga", 0.497, 0.4963, 0.5741], ["Ga", 0.6632, 0.8337, 0.5772], ["Ga", 0.4974, 0.9973, 0.5764], ["Ga", 0.6681, 0.3389, 0.5788], ["Ga", 0.8442, 0.6687, 0.5758], ["Ga", 0.8471, 0.1646, 0.5766], ["N", 0.1624, 0.6648, 0.5657], ["N", 0.3352, 0.9979, 0.5632], ["N", 0.1687, 0.1637, 0.5663], ["N", 0.3248, 0.4947, 0.5641], ["N", 0.4973, 0.8321, 0.5635], ["N", 0.5014, 0.3306, 0.5639], ["N", 0.67, 0.6675, 0.5655], ["N", 0.8276, 0.9915, 0.5627], ["N", 0.6716, 0.1675, 0.5679], ["N", 0.8327, 0.4967, 0.5633], ["N", 0.0036, 0.8419, 0.5634], ["N", 0.001, 0.3375, 0.5628], ["Ga", 0.1654, 0.6663, 0.5247], ["Ga", 0.3331, 0.9996, 0.5238], ["Ga", 0.1664, 0.1659, 0.5252], ["Ga", 0.3305, 0.4985, 0.5241], ["Ga", 0.4999, 0.8333, 0.5236], ["Ga", 0.5001, 0.332, 0.5239], ["Ga", 0.6682, 0.6679, 0.5243], ["Ga", 0.8336, 0.9986, 0.5236], ["Ga", 0.668, 0.1673, 0.5251], ["Ga", 0.8336, 0.4992, 0.5238], ["Ga", 0.0014, 0.836, 0.5241], ["Ga", 0.0012, 0.3347, 0.5236], ["N", 0.0, 0.5, 0.5107], ["N", 0.1667, 0.8333, 0.5107], ["N", 0.0, 0.0, 0.5107], ["N", 0.1667, 0.3333, 0.5107], ["N", 0.3333, 0.6667, 0.5107], ["N", 0.3333, 0.1667, 0.5107], ["N", 0.5, 0.5, 0.5107], ["N", 0.6667, 0.8333, 0.5107], ["N", 0.5, 0.0, 0.5107], ["N", 0.6667, 0.3333, 0.5107], ["N", 0.8333, 0.6667, 0.5107], ["N", 0.8333, 0.1667, 0.5107], ["Ga", 0.0, 0.5, 0.4705], ["Ga", 0.1667, 0.8333, 0.4705], ["Ga", 0.0, 0.0, 0.4705], ["Ga", 0.1667, 0.3333, 0.4705], ["Ga", 0.3333, 0.6667, 0.4705], ["Ga", 0.3333, 0.1667, 0.4705], ["Ga", 0.5, 0.5, 0.4705], ["Ga", 0.6667, 0.8333, 0.4705], ["Ga", 0.5, 0.0, 0.4705], ["Ga", 0.6667, 0.3333, 0.4705], ["Ga", 0.8333, 0.6667, 0.4705], ["Ga", 0.8333, 0.1667, 0.4705], ["N", 0.1667, 0.6667, 0.4573], ["N", 0.3333, 1.0, 0.4573], ["N", 0.1667, 0.1667, 0.4573], ["N", 0.3333, 0.5, 0.4573], ["N", 0.5, 0.8333, 0.4573], ["N", 0.5, 0.3333, 0.4573], ["N", 0.6667, 0.6667, 0.4573], ["N", 0.8333, 1.0, 0.4573], ["N", 0.6667, 0.1667, 0.4573], ["N", 0.8333, 0.5, 0.4573], ["N", 0.0, 0.8333, 0.4573], ["N", 1.0, 0.3333, 0.4573], ["Ga", 0.1667, 0.6667, 0.417], ["Ga", 0.3333, 1.0, 0.417], ["Ga", 0.1667, 0.1667, 0.417], ["Ga", 0.3333, 0.5, 0.417], ["Ga", 0.5, 0.8333, 0.417], ["Ga", 0.5, 0.3333, 0.417], ["Ga", 0.6667, 0.6667, 0.417], ["Ga", 0.8333, 1.0, 0.417], ["Ga", 0.6667, 0.1667, 0.417], ["Ga", 0.8333, 0.5, 0.417], ["Ga", 0.0, 0.8333, 0.417], ["Ga", 1.0, 0.3333, 0.417], ["N", 0.0, 0.5, 0.4039], ["N", 0.1667, 0.8333, 0.4039], ["N", 0.0, 0.0, 0.4039], ["N", 0.1667, 0.3333, 0.4039], ["N", 0.3333, 0.6667, 0.4039], ["N", 0.3333, 0.1667, 0.4039], ["N", 0.5, 0.5, 0.4039], ["N", 0.6667, 0.8333, 0.4039], ["N", 0.5, 0.0, 0.4039], ["N", 0.6667, 0.3333, 0.4039], ["N", 0.8333, 0.6667, 0.4039], ["N", 0.8333, 0.1667, 0.4039], ["Ga", 0.0, 0.5, 0.3636], ["Ga", 0.1667, 0.8333, 0.3636], ["Ga", 0.0, 0.0, 0.3636], ["Ga", 0.1667, 0.3333, 0.3636], ["Ga", 0.3333, 0.6667, 0.3636], ["Ga", 0.3333, 0.1667, 0.3636], ["Ga", 0.5, 0.5, 0.3636], ["Ga", 0.6667, 0.8333, 0.3636], ["Ga", 0.5, 0.0, 0.3636], ["Ga", 0.6667, 0.3333, 0.3636], ["Ga", 0.8333, 0.6667, 0.3636], ["Ga", 0.8333, 0.1667, 0.3636], ["N", 0.1667, 0.6667, 0.3504], ["N", 0.3333, 1.0, 0.3504], ["N", 0.1667, 0.1667, 0.3504], ["N", 0.3333, 0.5, 0.3504], ["N", 0.5, 0.8333, 0.3504], ["N", 0.5, 0.3333, 0.3504], ["N", 0.6667, 0.6667, 0.3504], ["N", 0.8333, 1.0, 0.3504], ["N", 0.6667, 0.1667, 0.3504], ["N", 0.8333, 0.5, 0.3504], ["N", 0.0, 0.8333, 0.3504], ["N", 1.0, 0.3333, 0.3504], ["H", 0.3333, 1.0, 0.3294], ["H", 0.1667, 0.1667, 0.3294], ["H", 0.3333, 0.5, 0.3294], ["H", 0.5, 0.8333, 0.3294], ["H", 0.6667, 0.6667, 0.3294], ["H", 0.6667, 0.1667, 0.3294], ["H", 0.8333, 0.5, 0.3294], ["H", 0.0, 0.8333, 0.3294], ["H", 1.0, 0.3333, 0.3294], ["Ga", 0.0042, 0.5037, 0.9984], ["Ga", 0.1718, 0.8362, 0.9993], ["Ga", 0.0006, 0.0004, 0.9991], ["Ga", 0.1608, 0.3277, 0.9992], ["Ga", 0.3376, 0.6666, 0.0005], ["Ga", 0.3339, 0.1661, 0.0015], ["Ga", 0.4944, 0.4962, 0.0047], ["Ga", 0.6709, 0.84, 0.0001], ["Ga", 0.4997, 0.0035, 0.9969], ["Ga", 0.6677, 0.3385, 0.0029], ["Ga", 0.8303, 0.6675, 0.9993], ["Ga", 0.8361, 0.1687, 0.9996], ["N", 0.1715, 0.6687, 0.0125], ["N", 0.3369, 0.0019, 0.0133], ["N", 0.1671, 0.1651, 0.0133], ["N", 0.3264, 0.496, 0.0138], ["N", 0.5026, 0.8374, 0.0121], ["N", 0.4967, 0.3325, 0.016], ["N", 0.6627, 0.6674, 0.013], ["N", 0.8358, 0.0024, 0.0137], ["N", 0.6681, 0.1686, 0.012], ["N", 0.8394, 0.5064, 0.0128], ["N", 0.0013, 0.8335, 0.012], ["N", 0.9991, 0.3363, 0.0129], ["Ga", 0.167, 0.6669, 0.0529], ["Ga", 0.3343, 0.0001, 0.0532], ["Ga", 0.1666, 0.1664, 0.0533], ["Ga", 0.3308, 0.499, 0.0539], ["Ga", 0.5005, 0.8346, 0.0528], ["Ga", 0.499, 0.3323, 0.055], ["Ga", 0.6671, 0.6677, 0.0536], ["Ga", 0.8342, 0.0007, 0.0534], ["Ga", 0.6666, 0.1658, 0.0528], ["Ga", 0.8355, 0.5018, 0.0532], ["Ga", 0.0007, 0.834, 0.0526], ["Ga", 0.9997, 0.3339, 0.053], ["N", 0.0, 0.5, 0.0666], ["N", 0.1667, 0.8333, 0.0666], ["N", 0.0, 0.0, 0.0666], ["N", 0.1667, 0.3333, 0.0666], ["N", 0.3333, 0.6667, 0.0666], ["N", 0.3333, 0.1667, 0.0666], ["N", 0.5, 0.5, 0.0666], ["N", 0.6667, 0.8333, 0.0666], ["N", 0.5, 0.0, 0.0666], ["N", 0.6667, 0.3333, 0.0666], ["N", 0.8333, 0.6667, 0.0666], ["N", 0.8333, 0.1667, 0.0666], ["Ga", 0.0, 0.5, 0.1069], ["Ga", 0.1667, 0.8333, 0.1069], ["Ga", 0.0, 0.0, 0.1069], ["Ga", 0.1667, 0.3333, 0.1069], ["Ga", 0.3333, 0.6667, 0.1069], ["Ga", 0.3333, 0.1667, 0.1069], ["Ga", 0.5, 0.5, 0.1069], ["Ga", 0.6667, 0.8333, 0.1069], ["Ga", 0.5, 0.0, 0.1069], ["Ga", 0.6667, 0.3333, 0.1069], ["Ga", 0.8333, 0.6667, 0.1069], ["Ga", 0.8333, 0.1667, 0.1069], ["N", 0.1667, 0.6667, 0.1201], ["N", 0.3333, 1.0, 0.1201], ["N", 0.1667, 0.1667, 0.1201], ["N", 0.3333, 0.5, 0.1201], ["N", 0.5, 0.8333, 0.1201], ["N", 0.5, 0.3333, 0.1201], ["N", 0.6667, 0.6667, 0.1201], ["N", 0.8333, 1.0, 0.1201], ["N", 0.6667, 0.1667, 0.1201], ["N", 0.8333, 0.5, 0.1201], ["N", 0.0, 0.8333, 0.1201], ["N", 1.0, 0.3333, 0.1201], ["Ga", 0.1667, 0.6667, 0.1603], ["Ga", 0.3333, 1.0, 0.1603], ["Ga", 0.1667, 0.1667, 0.1603], ["Ga", 0.3333, 0.5, 0.1603], ["Ga", 0.5, 0.8333, 0.1603], ["Ga", 0.5, 0.3333, 0.1603], ["Ga", 0.6667, 0.6667, 0.1603], ["Ga", 0.8333, 1.0, 0.1603], ["Ga", 0.6667, 0.1667, 0.1603], ["Ga", 0.8333, 0.5, 0.1603], ["Ga", 0.0, 0.8333, 0.1603], ["Ga", 1.0, 0.3333, 0.1603], ["N", 0.0, 0.5, 0.1735], ["N", 0.1667, 0.8333, 0.1735], ["N", 0.0, 0.0, 0.1735], ["N", 0.1667, 0.3333, 0.1735], ["N", 0.3333, 0.6667, 0.1735], ["N", 0.3333, 0.1667, 0.1735], ["N", 0.5, 0.5, 0.1735], ["N", 0.6667, 0.8333, 0.1735], ["N", 0.5, 0.0, 0.1735], ["N", 0.6667, 0.3333, 0.1735], ["N", 0.8333, 0.6667, 0.1735], ["N", 0.8333, 0.1667, 0.1735], ["Ga", 0.0, 0.5, 0.2138], ["Ga", 0.1667, 0.8333, 0.2138], ["Ga", 0.0, 0.0, 0.2138], ["Ga", 0.1667, 0.3333, 0.2138], ["Ga", 0.3333, 0.6667, 0.2138], ["Ga", 0.3333, 0.1667, 0.2138], ["Ga", 0.5, 0.5, 0.2138], ["Ga", 0.6667, 0.8333, 0.2138], ["Ga", 0.5, 0.0, 0.2138], ["Ga", 0.6667, 0.3333, 0.2138], ["Ga", 0.8333, 0.6667, 0.2138], ["Ga", 0.8333, 0.1667, 0.2138], ["N", 0.1667, 0.6667, 0.2269], ["N", 0.3333, 1.0, 0.2269], ["N", 0.1667, 0.1667, 0.2269], ["N", 0.3333, 0.5, 0.2269], ["N", 0.5, 0.8333, 0.2269], ["N", 0.5, 0.3333, 0.2269], ["N", 0.6667, 0.6667, 0.2269], ["N", 0.8333, 1.0, 0.2269], ["N", 0.6667, 0.1667, 0.2269], ["N", 0.8333, 0.5, 0.2269], ["N", 0.0, 0.8333, 0.2269], ["N", 1.0, 0.3333, 0.2269], ["H", 0.3333, 1.0, 0.2479], ["H", 0.1667, 0.1667, 0.2479], ["H", 0.3333, 0.5, 0.2479], ["H", 0.5, 0.8333, 0.2479], ["H", 0.6667, 0.6667, 0.2479], ["H", 0.6667, 0.1667, 0.2479], ["H", 0.8333, 0.5, 0.2479], ["H", 0.0, 0.8333, 0.2479], ["H", 1.0, 0.3333, 0.2479], ["O", 0.3991, 0.6381, 0.8152], ["Si", 0.6877, 0.9156, 0.6887], ["O", 0.5279, 0.5261, 0.6995], ["Si", 0.3024, 0.8315, 0.722], ["O", 0.37, 0.6744, 0.6145], ["Si", 0.12, 0.6637, 0.8105], ["O", 0.3191, 0.9939, 0.6616], ["Zn", 0.8009, 0.3053, 0.6417], ["O", 0.2928, 0.6996, 0.9036], ["O", 0.6587, 0.0202, 0.9018], ["O", 0.2344, 0.4707, 0.8702], ["Si", 0.0408, 0.8565, 0.7855], ["Zn", 0.3553, 0.1727, 0.7851], ["O", 0.3024, 0.3158, 0.6804], ["Si", 0.3708, 0.5355, 0.624], ["Zn", 0.1738, 0.0706, 0.8843], ["Si", 0.7719, 0.7097, 0.8856], ["O", 0.2839, 0.7939, 0.8135], ["O", 0.5335, 0.3654, 0.9222], ["Si", 0.4079, 0.4369, 0.7596], ["O", 0.1986, 0.9923, 0.7821], ["O", 0.5734, 0.6485, 0.9322], ["Zn", 0.7754, 0.4374, 0.7104], ["O", 0.1117, 0.1013, 0.7025], ["Si", 0.4493, 0.4478, 0.6729], ["Zn", 0.1648, 0.9693, 0.6841], ["O", 0.5422, 0.401, 0.656], ["Si", 0.2618, 0.4997, 0.8031], ["Si", 0.6072, 0.0655, 0.7898], ["O", 0.3083, 0.4811, 0.9204], ["O", 0.4364, 0.8183, 0.8553], ["O", 0.5526, 0.9094, 0.8037], ["Si", 0.6377, 0.6372, 0.7208], ["O", 0.7123, 0.3617, 0.8362], ["O", 0.1677, 0.8506, 0.714], ["Zn", 0.3483, 0.7058, 0.6658], ["O", 0.0433, 0.6865, 0.9206], ["O", 0.1463, 0.5658, 0.6575], ["O", 0.0588, 0.4601, 0.9097], ["O", 0.8136, 0.6986, 0.9625], ["Si", 0.7305, 0.7545, 0.944], ["O", 0.4231, 0.0184, 0.8981], ["Si", 0.2157, 0.266, 0.7093], ["O", 0.1801, 0.9185, 0.8605], ["O", 0.6609, 0.8857, 0.6139], ["O", 0.9807, 0.5566, 0.7112], ["O", 0.2, 0.8667, 0.6144], ["Zn", 0.9767, 0.7321, 0.731], ["Si", 0.4285, 0.7934, 0.8224], ["Si", 0.6967, 0.4793, 0.6426], ["O", 0.8788, 0.2606, 0.8555], ["O", 0.7231, 0.1128, 0.6377], ["Zn", 0.5598, 0.3697, 0.8439], ["O", 0.9348, 0.9071, 0.6183], ["Si", 0.3283, 0.9988, 0.6291], ["O", 0.4714, 0.4887, 0.611], ["Zn", 0.591, 0.8528, 0.8784], ["O", 0.3748, 0.1895, 0.9634], ["Si", 0.9818, 0.5261, 0.9294], ["O", 0.4069, 0.3618, 0.8578], ["O", 0.9963, 0.8629, 0.8176], ["O", 0.9433, 0.8313, 0.7599], ["Zn", 0.3501, 0.0276, 0.9374], ["O", 0.6918, 0.3832, 0.6165], ["O", 0.9947, 0.0134, 0.9612], ["O", 0.1279, 0.5252, 0.8045], ["O", 0.5057, 0.0095, 0.959], ["Zn", 0.0376, 0.8526, 0.9345], ["O", 0.6559, 0.2519, 0.7196], ["O", 0.2274, 0.3663, 0.822], ["O", 0.6507, 0.2661, 0.8927], ["O", 0.7028, 0.0463, 0.7064], ["Si", 0.5818, 0.1005, 0.8871], ["O", 0.0335, 0.5273, 0.9609], ["O", 0.8355, 0.9825, 0.6723], ["O", 0.6527, 0.7303, 0.8726], ["Si", 0.0783, 0.4241, 0.6386], ["O", 0.2028, 0.4094, 0.6211], ["Zn", 0.2962, 0.8487, 0.8771], ["O", 0.6442, 0.3875, 0.9687], ["Zn", 0.8765, 0.0415, 0.6336], ["O", 0.2013, 0.8557, 0.962], ["Si", 0.2226, 0.5298, 0.8998], ["O", 0.8027, 0.4572, 0.6639], ["Si", 0.6104, 0.0938, 0.7259], ["Si", 0.743, 0.2331, 0.8388], ["Si", 0.995, 0.1546, 0.9485], ["Si", 0.6844, 0.4078, 0.9078], ["O", 0.0074, 0.7916, 0.6607], ["Si", 0.5967, 0.9576, 0.6335], ["Zn", 0.2363, 0.7311, 0.9407], ["O", 0.2933, 0.7766, 0.7527], ["O", 0.2976, 0.7044, 0.703], ["Zn", 0.67, 0.0207, 0.9424], ["O", 0.8494, 0.1524, 0.9614], ["O", 0.4472, 0.9826, 0.7181], ["O", 0.468, 0.9702, 0.6186], ["O", 0.4506, 0.3617, 0.7828], ["O", 0.5445, 0.5821, 0.7489], ["O", 0.2922, 0.4747, 0.7718], ["O", 0.3646, 0.1441, 0.6144], ["Si", 0.2568, 0.3496, 0.8543], ["O", 0.4098, 0.5572, 0.6569], ["O", 0.6038, 0.0989, 0.8541], ["Zn", 0.3209, 0.9106, 0.7779], ["O", 0.7735, 0.618, 0.7197], ["O", 0.9754, 0.16, 0.603], ["O", 0.6438, 0.0661, 0.7575], ["O", 0.979, 0.1456, 0.9161], ["O", 0.9126, 0.7775, 0.8678], ["O", 0.044, 0.6676, 0.8389], ["O", 0.7219, 0.5431, 0.8892], ["Zn", 0.006, 0.6248, 0.673], ["Si", 0.0331, 0.8083, 0.8459], ["O", 0.8244, 0.797, 0.9157], ["O", 0.1257, 0.2911, 0.9626], ["Zn", 0.9652, 0.2135, 0.882], ["O", 0.3236, 0.3203, 0.735], ["O", 0.4727, 0.088, 0.7913], ["O", 0.0579, 0.7133, 0.7859], ["O", 0.362, 0.6512, 0.9621], ["O", 0.9348, 0.6719, 0.6084], ["O", 0.441, 0.4521, 0.9649], ["O", 0.1102, 0.3318, 0.711], ["O", 0.7503, 0.6465, 0.6407], ["O", 0.6604, 0.7873, 0.7087], ["O", 0.5576, 0.872, 0.6641], ["Zn", 0.9698, 0.1664, 0.6881], ["Si", 0.9171, 0.7637, 0.6326], ["Zn", 0.1302, 0.5152, 0.7106], ["O", 0.9755, 0.4311, 0.6154], ["Si", 0.4989, 0.3422, 0.9543], ["O", 0.188, 0.0124, 0.9187], ["O", 0.74, 0.1761, 0.8074], ["O", 0.9805, 0.29, 0.6573], ["Si", 0.4164, 0.5621, 0.9444], ["O", 0.8148, 0.4364, 0.927], ["O", 0.6971, 0.8621, 0.9612], ["O", 0.1353, 0.2002, 0.8665]]}, "definitions": "The barrier for holes is the channel's valence edge less the insulator's, and that for electrons is the insulator's conduction edge less the channel's. By our own rule, the glass's valence edge passes over one filled level for every 20 anions, which in oxides usually puts it 0.2 to 0.7 eV under the highest, and with nitrogen can put it further. Its conduction edge passes over up to as many empty levels that are spread over fewer than ten atoms.", "run_times": ["r²SCAN and HSE06 on the channel's crystal (4 atoms): 11 s on 16 vCPUs (Intel Xeon).", "melt, quench and vibrations of the glass with PET-MAD, 6 runs (122 atoms): 2,697 to 2,878 s each on 4 vCPUs (AMD EPYC).", "r²SCAN relaxation of the glass in the DFT code, 6 runs (122 atoms): 126 to 571 s each on 16 vCPUs (AMD EPYC).", "levels of the glass in the DFT code, once with HSE06 and twice with dielectric-dependent PBE0, 6 runs (122 atoms): 327 to 567 s each on 16 vCPUs (AMD EPYC, Intel Xeon).", "melt and quench of the insulator on the channel with PET-MAD, 10 runs (307 atoms): 1,372 to 2,188 s each on 16 vCPUs (AMD EPYC, Intel Xeon).", "r²SCAN relaxation of the stack in the DFT code, 10 runs (397 atoms): 341 to 829 s each on 16 vCPUs (AMD EPYC, Intel Xeon)."]}